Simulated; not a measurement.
{"formula": "BaRh3", "space_group": "R-3m", "property": "relaxed structure and formation energy", "method": {"name": "r²SCAN", "program": "dft", "known_error": "On alloys and other crystals with few anions or none in our tests, it missed measured formation enthalpies by 0.05 eV per atom and volumes by 1.5% on average. Its competing phases and elements may have used any of our builds. Put on one zero, their energies agreed within 0.13 meV per atom in nine of ten, but about one magnetic run in fifty ended in another state."}, "notes": ["A learned potential took the relaxation's first steps, and DFT finished it. No distortion of lower symmetry was looked for, except any that an order of spins or orbitals brings, so the crystal may be unstable against one.", "In our tests the cohesive energies of 22 transition metals missed by 0.4 eV per atom on average, and a compound carries its elements' errors in proportion.", "The states at the Fermi level are averaged over about 0.1 eV.", "A label such as Ba1 counts that element's sites, in the structure's order.", "The formation energy is relative to bcc Ba and fcc Rh.", "Our list of phases has no other structure of this formula, so none was compared."], "structure": {"cell": {"a": 5.514, "c": 26.433}, "sites": [["Ba", "3a", 0, 0, 0], ["Ba", "6c", 0, 0, 0.1405], ["Rh", "3b", 0, 0, 0.5], ["Rh", "6c", 0, 0, 0.3301], ["Rh", "18h", 0.16, 0.84, 0.4113]], "relaxed_in": "r²SCAN", "before_relaxation": {"source": "a calculated one from the Alexandria database", "space_group": "R-3m", "cell": {"a": 5.572, "c": 26.733}, "sites": [["Ba", "3a", 0, 0, 0], ["Ba", "6c", 0, 0, 0.1406], ["Rh", "3b", 0, 0, 0.5], ["Rh", "6c", 0, 0, 0.3304], ["Rh", "18h", 0.1607, 0.8393, 0.4115]]}}, "values": {"formation_energy_eV_per_atom": -0.073, "energy_above_hull_meV_per_atom": 73, "cohesive_energy_eV_per_atom": 4.66, "band_gap_eV": 0.0, "states_at_fermi_level_per_eV_per_atom": 1.05, "unenhanced_sommerfeld_coefficient_mJ_per_K2_per_mol_of_atoms": 2.47, "density_g_per_cm3": 9.58, "volume_Å3_per_atom": 19.34, "magnetic_order": "none", "dimensions_of_bonding": 3, "is_polar": false, "nearest_neighbours_Å": {"Rh–Rh": 2.58, "Ba–Rh": 3.18}, "neighbours": {"Ba1": "18 Rh (6 at 3.18 and 12 at 3.44 Å) and 2 Ba at 3.71 Å", "Ba2": "12 Rh (6 at 3.22, 3 at 3.26 and 3 at 3.46 Å) and 4 Ba (3 at 3.47 and 1 at 3.71 Å)", "Rh1": "6 Rh at 2.80 Å and 6 Ba at 3.26 Å [icosahedron]", "Rh2": "9 Rh (3 at 2.58, 3 at 2.64 and 3 at 3.19 Å) and 3 Ba at 3.18 Å", "Rh3": "7 Rh at 2.58 to 2.87 Å and 5 Ba (2 at 3.22, 2 at 3.44 and 1 at 3.46 Å) [icosahedron]"}, "lowest_mixture_of_other_formulas": [{"formula": "BaRh2", "space_group": "P4_332", "share_of_atoms": 0.75, "formation_energy_eV_per_atom": -0.195, "structure_is_from": "our own calculations"}, {"formula": "Rh", "share_of_atoms": 0.25}], "energy_above_that_mixture_meV_per_atom": 73}, "notes_on_the_results": {"notes": ["The hull is built from a list of measured and predicted phases of these elements, in the same method. Most of those were relaxed by a learned potential and then loosely by DFT, which in a few left the potential's cell as it was. Where a further search of such a phase's structure and magnetic order ended lower and lowers the hull, that result counts.", "No lower state came from starting with parallel or opposed spins."]}, "run_times": {"relaxation_and_ground_state": ["The learned potential PET-MAD, first guess at the structure, which DFT may not use (12 atoms): 20 s on 4 vCPUs (Intel Xeon).", "r²SCAN single point, 12 runs (12 atoms): from 11 s (196 k-points, light settings) to 33 s (196 k-points, spin-polarised, light settings) on 4 vCPUs, summing to 3.7 min.", "r²SCAN single point, 5 runs (spin-polarised, light settings): from 23 s (12 atoms, 196 k-points) to 55 s (24 atoms, 100 k-points) on 16 vCPUs (Intel Xeon), summing to 3.0 min.", "r²SCAN relaxation (12 atoms, 196 k-points, 6 steps): 10 s on 16 vCPUs (Intel Xeon).", "r²SCAN single point with band energies (12 atoms, 196 k-points, bands at 98 k-points): 16 s on 16 vCPUs (Intel Xeon).", "Together these used 72 vCPU-minutes."]}}